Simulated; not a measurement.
{"formula": "LaAuO2", "space_group": "R-3m", "property": "refractive index and optical absorption", "method": {"name": "r²SCAN with spin–orbit coupling, by independent particles, with the shift that would give HSE06's gap without the coupling, and without excitons, local fields or phonons", "program": "dft", "known_error": "In our tests it missed 15 measured gaps of compounds of Tl, Pb or Bi by 0.4 eV on average, mostly too low, and eight refractive indices were 4% too high."}, "notes": ["Each transition is smeared by 0.1 eV, which limits how well an onset is placed.", "r²SCAN misplaces the f levels of La, so the transitions from or to them are unreliable.", "The onsets share the error of HSE06's gap. In our tests on 150 semiconductors to which it gave 1 to 4 eV, HSE06 missed the measured gap by 0.3 eV on average, and was up to about 1 eV too narrow in ionic ones.", "The remaining notes are on the crystal's structure and ground state.", "In our tests on compounds of Rh, Ir, Pd, Pt or Au with oxygen or a halogen, the gap in r²SCAN was typically 30 to 50% narrower than HSE06's, which may itself be too wide.", "With spin–orbit coupling a gap in r²SCAN is usually too narrow, so it needn't be nearer the real one than the gap without."], "structure": {"cell": {"a": 3.882, "c": 17.834}, "sites": [["La", "3a", 0, 0, 0], ["Au", "3b", 0, 0, 0.5], ["O", "6c", 0, 0, 0.3878]], "relaxed_in": "r²SCAN", "starting_structure": "a calculated one from the Alexandria database"}, "values": {"refractive_index_at_long_wavelengths": 2.16, "electronic_permittivity": 4.68, "refractive_index_at_589_nm": 2.25, "refractive_index_at_589_nm_by_polarisation": {"across c": 2.29, "along c": 2.19}, "birefringence_at_long_wavelengths": 0.066, "birefringence_at_589_nm": 0.102, "abbe_number": 16, "onset_of_direct_absorption_at_1_per_μm_eV": 3.6, "onset_above_band_gap_eV": 0.15, "onset_of_direct_absorption_at_10_per_μm_eV": 3.87, "direct_absorption_at_589_nm_per_μm": 0, "efficiency_of_an_ideal_solar_cell_0.5_μm_thick_by_direct_absorption_percent": 0.8}, "ground_state": {"method": "r²SCAN", "program": "dft", "energy_above_hull_meV_per_atom": 62, "magnetic_order": "none"}, "notes_on_the_results": {"notes": ["Every transition is moved up by 0.88 eV, which without the coupling would make the least direct gap 3.82 eV, as in HSE06. The coupling narrows r²SCAN's least direct gap by 0.22 eV, to 2.71 eV, which the shift makes 3.60 eV. It narrows r²SCAN's band gap by 0.28 eV, and the same change turns the 3.72 eV in HSE06 into 3.44 eV.", "The polarisations' onsets lie close together: their spread, from where one reaches 1 per μm to where all do, is 0.03 eV.", "Up to 11 eV, the mean ε₂, smoothed by 0.1 eV, has peaks of 5.4 at 4.7 eV, 4.6 at 8.4 eV and 4.7 at 9.4 eV.", "Without the coupling, by the same functional and shift, absorption would reach 1 per μm at 3.92 eV, which is 0.20 eV above its band gap of 3.72 eV; the spread between polarisations would be 0.22 eV; the index at 589 nm would be 2.23; the Abbe number would be 18.5; a film's efficiency would be 0.1%."]}, "run_times": {"this_property": ["HSE06 single point with band energies (4 atoms, 108 k-points, bands at 2 k-points): 10 s on 16 vCPUs (AMD EPYC).", "r²SCAN+SOC single point with band energies (4 atoms, 108 k-points, with a search for the band edges over many further k-points): 10 s on 4 vCPUs (AMD EPYC).", "r²SCAN+SOC single point with independent-particle optics (4 atoms, 196 k-points, 42,336-point k-mesh for the optics, 98 bands): 5.7 min on 16 vCPUs (AMD EPYC).", "r²SCAN single point with independent-particle optics (4 atoms, 196 k-points, 42,336-point k-mesh for the optics, 49 bands): 50 s on 16 vCPUs (AMD EPYC).", "r²SCAN single point with independent-particle optics (4 atoms, 196 k-points, 49 bands, k·p interpolation between the k-points): 25 s on 4 vCPUs (AMD EPYC).", "Together these used 1.8 vCPU-hours."]}}